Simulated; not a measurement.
{"formula": "Y2RhPt3In2", "space_group": "P3m1", "property": "Bader charges", "method": {"name": "r²SCAN, with Bader's analysis of the density", "program": "our DFT code", "known_error": "In our tests on over 100 crystals, our DFT code's and VASP's mean charges of an element differed by 0.01 e in the median, and by about 0.3 e at most, in perchlorates, where our DFT code's match a calculation with all the electrons."}, "notes": ["Sites are numbered by element in the order of the structure's list, and are given only where an element's atoms differ by 0.05 e or more.", "A Bader charge is not an oxidation state: in a salt it's usually smaller, and in an alloy it also counts how the atoms share the space.", "Our own script averages the atoms' charges, and gives any maximum of the density on a bond between two like atoms of a non-metal or metalloid to those atoms.", "Electrons between the atoms, as in an electride, count as an atom's unless the density has a maximum there.", "The values leave out spin–orbit coupling."], "structure": {"cell": {"a": 4.523, "c": 9.022}, "sites": [["Y", "1a", 0, 0, 0], ["Y", "1b", "1/3", "2/3", 0.4943], ["Rh", "1a", 0, 0, 0.3366], ["Pt", "1a", 0, 0, 0.6522], ["Pt", "1b", "1/3", "2/3", 0.157], ["Pt", "1b", "1/3", "2/3", 0.8407], ["In", "1c", "2/3", "1/3", 0.2542], ["In", "1c", "2/3", "1/3", 0.7463]], "relaxed_in": "r²SCAN", "starting_structure": "a calculated one from the Open Quantum Materials Database"}, "values": {"mean_charges_e": {"Y": 1.8, "Rh": -0.93, "Pt": -1.27, "In": 0.57}, "charges_of_unlike_sites_e": {"Pt1": -1.28, "Pt2": -1.29, "Pt3": -1.23, "In1": 0.48, "In2": 0.65}, "mean_basin_volumes_Å3": {"Y": 14.6, "Rh": 21.1, "Pt": 24.3, "In": 18.3}}, "ground_state": {"method": "r²SCAN", "program": "our DFT code", "energy_above_hull_meV_per_atom": 28, "magnetic_order": "none"}, "run_times": {"this_property": ["Our DFT code, r²SCAN single point with Bader charges (8 atoms, 726 k-points): 46 s on 4 vCPUs (Intel Xeon)."]}}